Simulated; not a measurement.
{"formula": "C10H12O4N2", "space_group": "P-1", "property": "effective masses", "method": {"name": "r²SCAN+rVV10 without spin–orbit coupling or phonons, as the bare bands' conductivity masses, averaged over each edge's carriers at 300 K", "program": "The DFT code and BoltzTraP2 26.3.1", "known_error": "We have no test on crystals of molecules or on bands as narrow as its electrons', whose masses depend strongly on the functional, and whose real carriers often hop as small polarons."}, "notes": ["A carrier's mass is the harmonic mean over directions.", "The distance to the next band is the least at one k-point, among the states within 0.1 eV of the edge.", "Coordinates of k are in the reciprocal axes of the conventional cell.", "The remaining notes are on the crystal's structure and ground state.", "In a crystal of molecules, the gap in r²SCAN+rVV10 was typically 35 to 45% narrower than by G₀W₀ in our tests."], "values": {"electron_mass_mₑ": 4.1, "electron_masses_by_direction_mₑ": {"at 15° from [110]": 2.1, "at 24° from a": 4.6, "at 2° from the normal to the ab plane": 32}, "electron_density_of_states_mass_mₑ": 8.6, "effective_density_of_conduction_states_at_300_K_per_cm3": 6.4e+20, "conduction_bottom_at": "near k = (0.36, 0.09, 0.28)", "distance_to_the_next_conduction_band_eV": 0.1, "hole_mass_mₑ": 2.3, "hole_masses_by_direction_mₑ": {"at 5° from b": 1.3, "at 8° from a": 2.1, "at 5° from the normal to the ab plane": 9.8}, "hole_density_of_states_mass_mₑ": 2.4, "effective_density_of_valence_states_at_300_K_per_cm3": 9.5e+19, "valence_top_at": "zone-boundary point k = (0.5, 0, 0.5)", "distance_to_the_next_valence_band_eV": 0.4}, "structure": {"cell": {"a": 4.862, "b": 6.234, "c": 7.993, "alpha": 82.6, "beta": 80.4, "gamma": 89.22}, "sites": [["C", "2i", 0.0203, 0.1946, 0.1224], ["C", "2i", 0.0732, 0.2978, 0.5784], ["C", "2i", 0.16, 0.5936, 0.3489], ["C", "2i", 0.1617, 0.0838, 0.66], ["C", "2i", 0.2327, 0.3936, 0.4267], ["H", "2i", 0.2292, -0.0246, 0.5638], ["H", "2i", 0.2367, 0.4287, 0.9586], ["H", "2i", 0.2844, 0.6655, 0.2303], ["H", "2i", 0.334, 0.1024, 0.7293], ["H", "2i", 0.4155, 0.3122, 0.3678], ["H", "2i", 0.4384, 0.2297, 0.0514], ["O", "2i", 0.0724, 0.013, 0.2218], ["O", "2i", 0.215, 0.7283, 0.8743], ["N", "2i", 0.2509, 0.2757, 0.0192]], "relaxed_in": "r²SCAN+rVV10", "starting_structure": "a measured one from the Crystallography Open Database"}, "ground_state": {"method": "r²SCAN+rVV10", "program": "dft", "energy_above_hull_meV_per_atom": 154, "magnetic_order": "none"}, "notes_on_the_results": {"notes": ["The remaining notes are on the crystal's structure and ground state.", "Its volume ends 8% smaller than in the measured structure from which it began. The calculation leaves out thermal and zero-point expansion."]}, "run_times": {"this_property": ["r²SCAN+rVV10 single point with band energies, 6 runs (28 atoms, 40 k-points): from 6 s (bands at 1 k-point) to 14 s (bands at 320 k-points) on 16 vCPUs (AMD EPYC), summing to 65 s.", "BoltzTraP2, band interpolation and Boltzmann transport (28 atoms, 4 bands, 643 irreducible k-points): 9 s on 4 vCPUs (Intel Xeon).", "Together these used 18 vCPU-minutes."]}}